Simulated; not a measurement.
{"formula": "Rb3KS2", "space_group": "P-4m2", "property": "effective masses", "method": {"name": "r²SCAN+rVV10 without spin–orbit coupling or phonons, as the bare bands' conductivity masses, averaged over each edge's carriers at 300 K", "program": "The DFT code and BoltzTraP2 26.3.1", "known_error": "We have no test on bands as narrow as its holes', whose masses depend strongly on the functional, and whose real carriers often hop as small polarons, while in our tests the electrons' masses of 12 semiconductors were 8% off HSE06's."}, "notes": ["A carrier's mass is the harmonic mean over directions.", "The distance to the next band is the least at one k-point, among the states within 0.1 eV of the edge.", "The remaining notes are on the crystal's structure and ground state.", "The gap in r²SCAN+rVV10 is typically 20 to 30% too narrow, by our tests."], "values": {"electron_mass_mₑ": 0.37, "electron_density_of_states_mass_mₑ": 0.36, "effective_density_of_conduction_states_at_300_K_per_cm3": 5.4e+18, "conduction_bottom_at": "Γ", "distance_to_the_next_conduction_band_eV": 0.88, "hole_mass_mₑ": 4.8, "hole_masses_by_direction_mₑ": {"in the ab plane": 6.2, "along c": 3.4}, "hole_density_of_states_mass_mₑ": 5.3, "effective_density_of_valence_states_at_300_K_per_cm3": 3.1e+20, "valence_top_at": "M", "distance_to_the_next_valence_band_eV": 0.0}, "structure": {"cell": {"a": 5.394, "c": 7.625}, "sites": [["Rb", "1a", 0, 0, 0], ["Rb", "1b", 0.5, 0.5, 0], ["Rb", "1c", 0.5, 0.5, 0.5], ["K", "1d", 0, 0, 0.5], ["S", "2g", 0, 0.5, 0.256]], "relaxed_in": "r²SCAN+rVV10", "starting_structure": "a calculated one from the Open Quantum Materials Database"}, "ground_state": {"method": "r²SCAN+rVV10", "program": "dft", "energy_above_hull_meV_per_atom": 17, "magnetic_order": "none"}, "run_times": {"this_property": ["r²SCAN+rVV10 single point with band energies, 3 runs (6 atoms, 36 k-points): from 9 s (bands at 19 k-points) to 15 s (bands at 99 k-points) on 4 vCPUs (Intel Xeon), summing to 37 s.", "r²SCAN+rVV10 single point with band energies, 3 runs (6 atoms, 36 k-points): from 5 s (bands at 167 k-points) to 9 s (bands at 320 k-points) on 16 vCPUs (AMD EPYC), summing to 20 s.", "BoltzTraP2, band interpolation and Boltzmann transport (6 atoms, 6 bands, 288 irreducible k-points): 15 s on 4 vCPUs (AMD EPYC).", "Together these used 8.8 vCPU-minutes."]}}